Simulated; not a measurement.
{"film": "amorphous Ga–Zn oxide (Ga:Zn = 1:5)", "defect": "one H in an oxygen vacancy", "series": "Single H atoms in oxygen vacancies in amorphous Ga–Zn oxide (Ga:Zn = 1:5), from site to site", "method": "Plane-wave PAW DFT in our DFT code, at the one k-point (¼, ¼, ¼) and at the film's own fixed lattice. r²SCAN found the structures, with the middle of a smooth cutoff at 330 eV in the searches and then at 540 eV. HSE06, DD-PBE0 and HISS are single points at those structures, at 510 eV. DD-PBE0 has 1/ε∞ = 0.288 of exact exchange, by the film's calculated ε∞, and HISS is a double range-separated hybrid. An even number of electrons was relaxed without spin, and then tested for a lower magnetic state in r²SCAN, but in the hybrids only at saddles with a narrow gap. \"HSE06, relaxed\" is no single point, but has each structure converged again in HSE06. At each charge DFT relaxed starting structures about the site, and for a full shell that stayed there a learned potential proposed more. The lowest form at the site was taken, which needn't be the lowest in the cell. Where hops were searched, it then settled, step by step, into any lower minimum that it reaches with its electrons kept, either over less than 0.2 eV or, if that minimum is no hop away, by a way no higher than its lowest hop. Values are for the settled form unless they say otherwise. Only forms with the H on metal were searched, and a hydroxyl beside trapped electrons may lie lower. Further electrons count as the defect's if a metal within 4.2 Å of the H has a good share of them, so their trap may be a new bond beside it. Some starts at −1 moved metals or an O by 1 to 3 Å to make room for one, and how fast such a form arises is unknown. The learned potential followed up only the first round of those starts, and only where that gave a new or lower form. A formation energy has the Fermi level at the conduction edge, counts O from ½O₂ and H from ½H₂ at rest, and has Kumagai and Oba's correction for a charge's images. A level (q/q′) is the Fermi level at which those charges tie. Levels are counted from the same method's conduction edge in the perfect cell, with its atoms at rest, so a negative one is in the gap and a positive one in the band. That edge is at Γ, from a 2×2×2 mesh. Electrons that spread over more than a quarter of the atoms are the band's, and give no value. Atoms' shares and charges, lengths and harmonic wavenumbers are r²SCAN's. A free energy adds the ideal gas and three modes for each atom that comes or goes, and no other change in the film's vibrations or edges. To see whether the glass itself had relaxed, each full shell's form was undone, with any missing O put back in the best of up to 25 holes. A form one hop away wasn't, and may include such a gain. It's the end of one of the lowest few hops, and others may end lower. In, Ga and Zn count as bonded to O within 2.65, 2.35 and 2.5 Å, and to H within 2.45, 2.2 and 2.25. A bond to O is broken or made if it passes that by 0.15 Å on both sides. Coordinates are in Å from the O, the vacant site, the H or the middle of two H.", "film's_making": "The film is modelled by 7 cubic, periodic and stoichiometric cells of 150 atoms, with no surface and no hydrogen of their own. A learned potential cooled each from a melt, at 30 K/ps from 1,900 to 700 K, at no pressure. Most compositions were cooled more slowly, but those like this one then tend to crystallise. 1 more of this film's cells was dropped for beginning to crystallise. r²SCAN relaxed the cells to zero pressure, though a cube keeps a shear stress of about 1 GPa, and aged them: it put a vacancy (neutral, and +2) or a proton at each O, or a hydride beside each metal atom, relaxed, undid that and relaxed again, and kept any form that was over 0.04 eV lower with no O–O or metal–metal bond. A wider search can still find lower ones. A sputtered or ALD film isn't made so, and its structure may differ.", "known_errors": "At 34 sites r²SCAN's search was repeated with twice the effort and another seed. Of their 60 forms, 49 kept their energy within 0.05 eV. Seven came out lower, by up to 0.4 eV (about 30% of r²SCAN's gap), and four higher, by up to 0.75. Forms in five compositions were relaxed again in cells eight times as large, in r²SCAN at the lower cutoff and with no new search. Some bare vacancies then gave their electrons to the band, and fell by 0.4 to 1.5 eV (30% of r²SCAN's gap or more), so the small cell can hold forms that a film wouldn't. They were all three neutral ones whose filled level lay within 0.3 eV of the conduction edge, three of 13 from there to 0.7, and seven of nine at +1 within 0.6, but none of 13 deeper forms. With electrons kept at the defect, 39 levels moved by 0.05 eV (root mean square; 4% of that gap), and 81 formation energies by 0.06, but 20 others, in which more than five atoms move over 0.5 Å, by 0.18 (15%). At the same structures, 16 r²SCAN levels differed in VASP by 0.04 eV, and 40 formation energies by 0.07 (root mean squares; 3 and 5% of the gap). From each method's conduction edge, 29 levels lay on average 0.57 eV higher in r²SCAN than in the RPA with G₀W₀'s edge, and 0.40 higher in HSE06 (19 and 14% of G₀W₀'s gap). DD-PBE0's and HISS's differed from the RPA's by 2 and 5% of it (root mean squares), though their gaps are 17% wider. Those tests were made before starts that rearrange the film were added at −1. With about twice the starts, that form's energy then stayed within 0.05 eV at 11 of 16 sites, fell at two, by up to 0.7 eV (about half of r²SCAN's gap), and rose at three, by up to 0.5. In cells eight times as large, 20 forms with two electrons trapped beside one H were relaxed again too. Five of the nine whose filled level lay over r²SCAN's conduction edge or within 0.3 eV of it gave them to the band, but none of 11 deeper ones. With their electrons kept, their levels moved by 0.05 eV (root mean square; 3% of r²SCAN's gap). ", "lab_check": "We found no measured thermodynamic level or formation energy of this defect in an amorphous film, so those and their trends with composition are unchecked. In crystalline ZnO, r²SCAN makes H on an O site a shallow donor, as is observed. Five of hydrogen's harmonic wavenumbers in crystalline ZnO and In₂O₃ were 5.3% from measured ones in r²SCAN (root mean square, with the stretches' anharmonicity taken out), which just misses our bar of 5%. This defect's two were 8% low and 5% high. HSE06's gap of amorphous InGaZnO₄ is 21% under measured ones, and DD-PBE0's and HISS's are 8 to 9% over.", "cell": {"atoms": "Ga12 Zn60 O78", "side_Å": 12.46, "film's_density_g/cm³": 5.27}, "site": "cell 4, site 130 (GaZn3), an O that was chosen at random, apart from its cell's others", "that_O_in_the_perfect_film": {"its_metals_(and_how_many_O_each_has)": "Ga at 1.84 Å (4 O), Zn at 1.96 Å (4 O), Zn at 2.06 Å (4 O), Zn at 2.15 Å (4 O)", "Bader_charge_e": -1.3, "electron's_potential_energy_over_the_mean_at_O_eV": -0.46, "atoms_within_3.5_Å_xyz": "O 0.00 0.00 0.00; Ga -0.89 -1.33 0.89; Zn 0.20 -0.27 -1.93; Zn -0.31 1.96 0.54; Zn 2.04 -0.60 0.27; O 0.46 -1.97 1.94; O 2.50 0.39 -1.36; O -0.35 -1.97 -2.39; O -2.20 2.22 -0.02; O 1.25 2.88 -0.25; O -0.45 1.90 2.50; O 0.44 1.34 -2.86; O -2.28 -1.08 2.09; Ga 1.79 2.08 -1.79; O -1.87 -2.72 0.13; O 2.11 -2.63 -0.37; O 2.72 -0.25 2.05"}, "cell's_gap_eV": {"r²SCAN": 1.33, "HSE06": 2.53, "DD-PBE0": 3.6, "HISS": 3.41, "HSE06, relaxed": 2.57}, "calculated_static_permittivity_in_the_correction": 11.1, "charges": [{"charge": "+1", "starting_structures": "24", "hydrogen_is": "H on metal", "hydrogen": [{"nearest_O_Å": 2.766, "its_metals": "Ga at 1.60 Å (3 O), Zn at 1.93 Å (3 O)", "Bader_charge_e": -0.42}], "from_the_chosen_site_Å": 0.81, "film's_change": {"furthest_move": "Zn by 0.69 Å", "move_over_0.5_Å": "1 Zn and 2 O", "bonds_made": "1 Ga–O and 1 Zn–O"}, "atoms_within_3.5_Å_xyz": "H 0.00 0.00 0.00; Ga -0.28 -1.19 1.04; Zn 1.14 -0.26 -1.53; O 1.31 -1.54 1.88; O 0.47 -1.89 -2.05; O -1.48 2.47 0.37; Zn 0.31 2.78 0.98; O -1.17 -2.70 0.48; O -1.54 -0.99 2.39; O 1.14 1.41 -2.45; O 3.00 0.39 -0.85; Zn 3.03 -0.76 0.77", "H's_wavenumbers_cm⁻¹": [1696, 804, 619], "formation_energy_eV": {"r²SCAN": 3.39, "HSE06": 3.59, "DD-PBE0": 4.09, "HISS": 4.26, "HSE06, relaxed": 3.65}, "of_which_the_images'_correction_in_r²SCAN_eV": 0.14, "to_add_for_a_free_energy_eV": {"for its O, against 0.2 bar of O₂": {"100 °C": -0.39}, "for its H, against 0.05 bar of H₂": {"100 °C": 0.31}, "note": "Those two gases can't be in equilibrium together. In H₂, water sets a far lower potential for O, which wasn't calculated."}}, {"charge": "0", "starting_structures": "11, of which 6 gave electrons to the conduction band", "hydrogen_is": "H on metal", "hydrogen": [{"nearest_O_Å": 2.669, "its_metals": "Zn at 1.65 Å (2 O), Zn at 1.79 Å (3 O)", "Bader_charge_e": -0.41}], "trapped_electrons": {"of_the_highest_filled_level": "Ga with 3 O has 27% (and gains 0.53 e), Zn with 2 O has 9% (and gains 0.23 e)", "closest_of_those_metals": "Ga–Zn at 2.68 Å, against 3.20 in the perfect film"}, "from_the_chosen_site_Å": 0.64, "film's_change": {"furthest_move": "O by 0.57 Å", "move_over_0.5_Å": "2 O", "bonds_made": "1 Zn–O"}, "trapped_electrons'_Kohn–Sham_level_eV": {"r²SCAN": 0.06, "HSE06": -0.55, "DD-PBE0": -1.51, "HISS": -1.1, "HSE06, relaxed": -0.62}, "formation_energy_eV": {"r²SCAN": 4.7, "HSE06": 4.7, "DD-PBE0": 4.79, "HISS": 5.13, "HSE06, relaxed": 4.72}}, {"charge": "−1", "starting_structures": "62, of which 26 gave electrons to the conduction band, 4 trapped their charge elsewhere in the film and 8 went to another place or bonding", "hydrogen_is": "H on metal", "hydrogen": [{"nearest_O_Å": 2.55, "its_metals": "Zn at 1.67 Å (2 O), Ga at 1.79 Å (4 O)", "Bader_charge_e": -0.44}], "trapped_electrons": {"of_the_highest_filled_level": "Ga with 3 O has 11% (and gains 0.74 e), Zn with 3 O has 7% (and gains 0.29 e)", "closest_of_those_metals": "Ga–Zn at 2.59 Å, against 3.20 in the perfect film"}, "from_the_chosen_site_Å": 2.5, "film's_change": {"furthest_move": "O by 1.68 Å", "move_over_0.5_Å": "2 O and 1 Zn", "bonds_broken": "1 Zn–O", "bonds_made": "1 Ga–O and 2 Zn–O"}, "atoms_within_3.5_Å_xyz": "H 0.00 0.00 0.00; Zn -1.05 -0.91 0.93; Ga 1.44 -0.33 -1.01; O 0.13 -1.17 -2.26; O 2.50 0.43 0.34; Zn -0.27 -2.65 -1.11; O 1.88 -2.23 -0.67; O -2.96 -0.47 0.46; O -0.90 -0.59 2.87; Zn 2.06 2.21 0.87; O -0.99 3.01 0.73; O 2.14 0.72 -2.42", "H's_wavenumbers_cm⁻¹": [1499, 843, 681], "trapped_electrons'_Kohn–Sham_level_eV": {"r²SCAN": -0.86, "HSE06": -1.76, "DD-PBE0": -2.75, "HISS": -2.41, "HSE06, relaxed": -1.73}, "formation_energy_eV": {"r²SCAN": 4.85, "HSE06": 4.55, "DD-PBE0": 4.21, "HISS": 4.8, "HSE06, relaxed": 4.54}, "of_which_the_images'_correction_in_r²SCAN_eV": 0.12, "to_add_for_a_free_energy_eV": {"for its O, against 0.2 bar of O₂": {"100 °C": -0.39}, "for its H, against 0.05 bar of H₂": {"100 °C": 0.3}, "note": "Those two gases can't be in equilibrium together. In H₂, water sets a far lower potential for O, which wasn't calculated."}}], "level_(+1/−1)_from_the_conduction_edge_eV": {"r²SCAN": 0.73, "HSE06": 0.48, "DD-PBE0": 0.06, "HISS": 0.27, "HSE06, relaxed": 0.45}, "stable_charge_at_the_conduction_edge,_before_any_hop": {"r²SCAN": "+1", "HSE06": "+1", "DD-PBE0": "+1", "HISS": "+1", "HSE06, relaxed": "+1"}, "those_methods_agree_on_it": true, "formation_energy_of_this_site's_vacancy_with_no_H,_before_any_settling_elsewhere,_by_charge_eV": {"+2": {"r²SCAN": 4.73, "HSE06": 5.21, "DD-PBE0": 6.19, "HISS": 6.36, "HSE06, relaxed": 5.28}, "0": {"r²SCAN": 3.65, "HSE06": 3.51, "DD-PBE0": 3.6, "HISS": 3.95, "HSE06, relaxed": 3.53}}, "energy_of_filling_it_from_H₂,_for_each_H,_with_electrons_at_the_conduction_edge_eV": {"from charge 0 to +1": {"r²SCAN": -0.26, "HSE06": 0.08, "DD-PBE0": 0.49, "HISS": 0.3, "HSE06, relaxed": 0.12}, "from charge +2 to +1": {"r²SCAN": -1.34, "HSE06": -1.61, "DD-PBE0": -2.1, "HISS": -2.1, "HSE06, relaxed": -1.64}}, "notes": ["At charge 0, in r²SCAN and HSE06, the highest filled level lies over the conduction edge or within 0.6 eV of it, so in a larger cell the band may take its electrons.", "At charge −1, a start whose charge was trapped further off, and so doesn't count as this defect's, lay 0.8 eV lower in the search.", "At charge −1, a start in which the vacancy or its H went to another place or bonding lay 0.7 eV lower in the search."], "note_on_the_runs": "A run of rough relaxations has up to four, with the time of all and the steps of the longest.", "run_times": ["rough r²SCAN relaxations of a search, in our DFT code, 37 runs (150 atoms): 79 to 1,479 s each on 4 vCPUs (AMD EPYC, Intel Xeon).", "relaxations with a learned potential, and not DFT, 2 runs (150 atoms): 4 to 6 s each on one shared H100.", "r²SCAN relaxation and single point, in our DFT code, 3 runs (150 atoms): 191 to 997 s each on 8 vCPUs (Intel Xeon).", "single points in HSE06, DD-PBE0, HISS, with the search for lower states, in our DFT code, 3 runs (150 atoms): 45 to 106 s each on one H100.", "HSE06 relaxation and single point, in our DFT code, 3 runs (150 atoms): 21 to 52 s each on one H100.", "r²SCAN force constants by finite differences, in our DFT code, 3 runs (150 atoms): 196 to 267 s each on 8 vCPUs (AMD EPYC, Intel Xeon).", "the molecule O₂ in each method, in our DFT code (2 atoms): 270 s on 8 vCPUs (AMD EPYC).", "the molecule H₂ in each method, in our DFT code (2 atoms): 46 s on one H200.", "rough r²SCAN relaxations of a search, in our DFT code (150 atoms): 7 s on one H200.", "r²SCAN relaxation and single point, in our DFT code (150 atoms): 11 s on one H200.", "single points in HSE06, DD-PBE0, HISS, with the search for lower states, in our DFT code (150 atoms): 37 s on one H200.", "HSE06 relaxation and single point, in our DFT code (150 atoms): 18 s on one H200.", "single points in r²SCAN, HSE06, DD-PBE0, HISS, with the search for lower states, in our DFT code (150 atoms): 104 s on one H200.", "single points in HSE06, with the search for lower states, in our DFT code (150 atoms): 29 s on one H200."]}